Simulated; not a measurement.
{"formula": "CaSO4·2H2O", "space_group": "C2/c", "property": "phonon spectrum", "method": {"name": "harmonic phonons by finite displacements in r²SCAN+rVV10", "program": "The DFT code for the forces and phonopy 4.13 for the interpolation, with our own scripts for the force constants and sums", "known_error": "In our tests of r²SCAN on insulators without moments, the highest optical frequency at Γ, without any longitudinal shift, was typically 1.3% from the measured one (91 crystals) and the entropy at 298 K 1.2% (62), with nine in ten within about 6 and 4%, but one soft polar mode was 30% too low."}, "notes": ["The force constants are from frozen waves at 6 distinct wavevectors, on a superlattice that is at least 11 Å across.", "The LO–TO splitting is from Born charges and ε∞ found by perturbation theory with r²SCAN.", "The optical frequencies at Γ are without the shift of the longitudinal modes.", "The sums over the modes are given whether or not the crystal survives to each temperature, and leave out anharmonicity and thermal expansion.", "An instability between the calculated wavevectors could be missed, as could a weak one to a uniform strain.", "The Debye temperature is that of a Debye spectrum with the same mean frequency, and can lie far from the usual one, which rests on the sound waves.", "The dispersion's lines are in the reciprocal axes of the conventional cell, and run from Γ up to the wave that doubles the primitive cell. A point with * is interpolated, which is least sure for the lowest branches, and can make a real mode imaginary. At ζ = 0 the longitudinal modes have their shift for that direction.", "Wavevectors q are in the reciprocal axes of the conventional cell. After ≡ comes the shortest equivalent one.", "The remaining notes are on the crystal's structure and ground state.", "The gap in r²SCAN+rVV10 is typically 20 to 30% too narrow, by our tests."], "caution": "Some of these results are doubtful; see the notes after them.", "values": {"has_imaginary_modes": false, "highest_frequency_cm-1": 3689, "optical_frequencies_at_gamma_cm-1": [79, 94, 106, 112, 119, 120, 128, 142, 142, 156, 171, 177, 179, 180, 198, 201, 208, 226, 226, 227, 242, 244, 245, 334, 335, 348, 354, 411, 417, 432, 479, 485, 493, 506, 527, 572, 589, 593, 595, 597, 600, 615, 619, 640, 644, 665, 668, 680, 719, 997, 1003, 1099, 1102, 1118, 1138, 1141, 1143, 1625, 1638, 1701, 1705, 3507, 3509, 3516, 3525, 3574, 3580, 3596, 3628], "highest_longitudinal_frequency_at_gamma_cm-1": 3689, "frequencies_at_zone_boundary_cm-1": {"q = (1, 0, 0) ≡ (0, 1, 0)": [35, 37, 84, 90, 105, 111, 111, 126, 130, 135, 137, 154, 155, 157, 164, 174, 179, 187, 192, 212, 225, 230, 230, 235, 250, 251, 334, 346, 349, 367, 406, 426, 433, 478, 483, 499, 506, 522, 570, 586, 589, 594, 605, 608, 612, 633, 644, 646, 661, 666, 687, 719, 997, 1003, 1090, 1110, 1135, 1147, 1148, 1187, 1625, 1639, 1701, 1707, 3506, 3508, 3516, 3526, 3574, 3580, 3597, 3688], "q = (1, 0, 1/2) ≡ (0, 1, 1/2)": [61, 61, 91, 91, 106, 106, 129, 129, 142, 142, 145, 145, 159, 159, 162, 162, 190, 190, 204, 204, 221, 221, 225, 225, 241, 241, 332, 332, 360, 360, 422, 422, 450, 450, 493, 493, 521, 521, 559, 559, 582, 582, 612, 612, 619, 619, 650, 650, 662, 662, 711, 711, 1000, 1000, 1095, 1095, 1134, 1134, 1167, 1167, 1665, 1665, 1680, 1680, 3513, 3513, 3530, 3530, 3586, 3586, 3611, 3611], "q = (1/2, 1/2, 0)": [72, 74, 88, 91, 92, 95, 117, 118, 136, 137, 148, 150, 153, 159, 161, 186, 187, 209, 210, 210, 223, 226, 237, 241, 250, 263, 333, 337, 352, 353, 413, 416, 434, 479, 482, 529, 541, 553, 570, 577, 585, 596, 609, 617, 618, 626, 640, 645, 665, 669, 685, 696, 1000, 1000, 1100, 1106, 1119, 1122, 1166, 1197, 1627, 1637, 1698, 1709, 3504, 3513, 3521, 3524, 3574, 3581, 3603, 3625], "q = (0, 0, 1/2)": [85, 85, 98, 98, 104, 104, 124, 124, 131, 131, 140, 140, 156, 156, 174, 174, 188, 188, 206, 206, 218, 218, 229, 229, 239, 239, 334, 334, 359, 359, 420, 420, 451, 451, 492, 492, 522, 522, 569, 569, 579, 579, 612, 612, 623, 623, 645, 645, 657, 657, 713, 713, 1000, 1000, 1104, 1104, 1127, 1127, 1166, 1166, 1666, 1666, 1680, 1680, 3513, 3513, 3533, 3533, 3587, 3587, 3608, 3608], "q = (1/2, 1/2, 1/2)": [86, 92, 96, 97, 116, 121, 122, 128, 135, 137, 143, 156, 159, 168, 170, 181, 187, 200, 208, 211, 219, 219, 228, 233, 236, 257, 339, 340, 350, 350, 407, 420, 473, 481, 488, 491, 559, 562, 566, 568, 575, 577, 606, 606, 622, 630, 635, 643, 674, 683, 686, 688, 1000, 1001, 1099, 1103, 1106, 1122, 1134, 1221, 1669, 1670, 1675, 1675, 3516, 3517, 3523, 3525, 3587, 3587, 3603, 3610]}, "dispersion_cm-1": {"(ζ, 0, 0)": {"ζ = 0": [0, 0, 0, 80, 94, 112, 119, 120, 124, 128, 142, 142, 156, 171, 179, 180, 181, 198, 201, 209, 226, 227, 242, 243, 245, 273, 335, 341, 348, 354, 411, 417, 476, 479, 485, 493, 527, 542, 572, 589, 593, 595, 599, 600, 615, 619, 643, 644, 665, 680, 687, 719, 997, 1003, 1102, 1110, 1118, 1141, 1143, 1203, 1627, 1638, 1701, 1705, 3507, 3509, 3521, 3525, 3576, 3580, 3596, 3628], "ζ = 1/2*": [72, 75, 84, 92, 94, 97, 111, 123, 134, 138, 146, 147, 155, 160, 161, 181, 195, 200, 211, 213, 224, 225, 239, 241, 251, 263, 333, 337, 351, 353, 413, 416, 434, 479, 482, 529, 542, 553, 569, 575, 587, 596, 609, 616, 617, 628, 640, 645, 661, 677, 680, 696, 1000, 1000, 1098, 1111, 1117, 1122, 1167, 1196, 1627, 1637, 1697, 1709, 3504, 3513, 3520, 3524, 3574, 3581, 3602, 3626], "ζ = 1": [35, 37, 84, 90, 105, 111, 111, 126, 130, 135, 137, 154, 155, 157, 164, 174, 179, 187, 192, 212, 225, 230, 230, 235, 250, 251, 334, 346, 349, 367, 406, 426, 433, 478, 483, 499, 506, 522, 570, 586, 589, 594, 605, 608, 612, 633, 644, 646, 661, 666, 687, 719, 997, 1003, 1090, 1110, 1135, 1147, 1148, 1187, 1625, 1639, 1701, 1707, 3506, 3508, 3516, 3526, 3574, 3580, 3597, 3688]}, "(0, ζ, 0)": {"ζ = 0": [0, 0, 0, 80, 94, 106, 112, 119, 121, 128, 142, 142, 156, 171, 177, 179, 184, 198, 208, 211, 226, 226, 227, 244, 245, 270, 334, 348, 349, 354, 411, 418, 432, 479, 485, 493, 506, 527, 572, 590, 593, 595, 597, 600, 619, 633, 640, 644, 665, 668, 688, 719, 998, 1003, 1099, 1102, 1138, 1141, 1143, 1191, 1625, 1638, 1701, 1708, 3507, 3509, 3516, 3525, 3574, 3580, 3596, 3689], "ζ = 1/2*": [24, 25, 63, 84, 92, 106, 116, 121, 125, 132, 142, 146, 154, 167, 171, 180, 180, 189, 201, 213, 222, 228, 232, 237, 249, 261, 338, 339, 353, 361, 408, 423, 432, 478, 484, 496, 506, 525, 571, 587, 591, 594, 603, 603, 616, 633, 643, 644, 663, 667, 688, 719, 998, 1003, 1093, 1107, 1136, 1144, 1145, 1189, 1625, 1639, 1701, 1707, 3507, 3509, 3516, 3526, 3574, 3580, 3597, 3688], "ζ = 1": [35, 37, 84, 90, 105, 111, 111, 126, 130, 135, 137, 154, 155, 157, 164, 174, 179, 187, 192, 212, 225, 230, 230, 235, 250, 251, 334, 346, 349, 367, 406, 426, 433, 478, 483, 499, 506, 522, 570, 586, 589, 594, 605, 608, 612, 633, 644, 646, 661, 666, 687, 719, 997, 1003, 1090, 1110, 1135, 1147, 1148, 1187, 1625, 1639, 1701, 1707, 3506, 3508, 3516, 3526, 3574, 3580, 3597, 3688]}, "(0, 0, ζ)": {"ζ = 0": [0, 0, 0, 80, 94, 106, 112, 119, 120, 128, 142, 142, 156, 171, 179, 180, 187, 198, 201, 210, 226, 226, 227, 242, 245, 276, 335, 346, 348, 354, 411, 417, 433, 479, 485, 493, 506, 527, 572, 589, 593, 595, 600, 611, 615, 619, 644, 645, 665, 670, 680, 719, 997, 1003, 1102, 1118, 1134, 1141, 1143, 1172, 1634, 1638, 1701, 1705, 3507, 3509, 3525, 3565, 3574, 3580, 3596, 3628], "ζ = 1/4*": [43, 55, 83, 94, 96, 108, 114, 121, 121, 133, 145, 149, 150, 160, 167, 182, 185, 191, 204, 208, 218, 228, 229, 240, 242, 255, 336, 337, 351, 362, 415, 419, 438, 466, 487, 501, 512, 520, 568, 582, 583, 588, 603, 617, 619, 631, 635, 650, 658, 662, 695, 720, 998, 1001, 1100, 1120, 1121, 1133, 1151, 1175, 1643, 1652, 1689, 1700, 3508, 3516, 3521, 3553, 3579, 3591, 3593, 3623], "ζ = 1/2": [85, 85, 98, 98, 104, 104, 124, 124, 131, 131, 140, 140, 156, 156, 174, 174, 188, 188, 206, 206, 218, 218, 229, 229, 239, 239, 334, 334, 359, 359, 420, 420, 451, 451, 492, 492, 522, 522, 569, 569, 579, 579, 612, 612, 623, 623, 645, 645, 657, 657, 713, 713, 1000, 1000, 1104, 1104, 1127, 1127, 1166, 1166, 1666, 1666, 1680, 1680, 3513, 3513, 3533, 3533, 3587, 3587, 3608, 3608]}}, "density_of_states": {"bin_width_cm-1": 200, "percent_of_modes": [25, 17, 17, 14, 1, 9, 1, 0, 6, 0, 0, 0, 0, 0, 0, 0, 0, 9, 2]}, "mean_frequency_cm-1": 863, "mean_frequency_by_element_cm-1": {"Ca": 217, "H": 1671, "S": 688, "O": 462}, "debye_temperature_of_the_mean_frequency_K": 1656, "widest_gap_cm-1": 1795, "branch_groups": [{"branches": 26, "range_cm-1": [0, 296], "kinetic_energy_percent": {"O": 71, "Ca": 18}}, {"branches": 4, "range_cm-1": [329, 367], "kinetic_energy_percent": {"O": 63, "Ca": 27}}, {"branches": 22, "range_cm-1": [406, 720], "kinetic_energy_percent": {"H": 52, "O": 41}}, {"branches": 2, "range_cm-1": [997, 1003], "kinetic_energy_percent": {"O": 99}}, {"branches": 6, "range_cm-1": [1090, 1222], "kinetic_energy_percent": {"O": 56, "S": 44}}, {"branches": 4, "range_cm-1": [1625, 1709], "kinetic_energy_percent": {"H": 93}}, {"branches": 4, "range_cm-1": [3504, 3565], "kinetic_energy_percent": {"H": 95}}, {"branches": 4, "range_cm-1": [3573, 3689], "kinetic_energy_percent": {"H": 93}}], "zero_point_energy_meV_per_atom": 160.5, "vibrational_free_energy_meV_per_atom": {"50 K": 160, "100 K": 159, "200 K": 152, "298 K": 139, "600 K": 72, "1000 K": -61}, "vibrational_entropy_J_per_K_mol_atoms": {"50 K": 1.1, "100 K": 4.0, "200 K": 10.0, "298 K": 15.1, "600 K": 26.7, "1000 K": 36.9}, "isochoric_heat_capacity_J_per_K_mol_atoms": {"50 K": 2.5, "100 K": 6.3, "200 K": 11.2, "298 K": 14.2, "600 K": 18.8, "1000 K": 21.1}, "isochoric_specific_heat_at_298_K_J_per_g_K": 0.993, "mean_on_site_force_constant_N_per_m": {"Ca": 136, "H": 272, "S": 1252, "O": 432}, "rms_displacement_along_one_axis_at_298_K_Å": {"Ca": 0.101, "H": 0.188, "S": 0.093, "O": 0.13}, "rms_displacement_along_one_axis_at_0_K_Å": {"Ca": 0.05, "H": 0.147, "S": 0.044, "O": 0.069}, "rms_displacement_by_axis_at_298_K_Å": {"Ca": {"a": 0.09, "b": 0.107, "c": 0.1}, "H": {"a": 0.224, "b": 0.167, "c": 0.177}, "S": {"a": 0.08, "b": 0.097, "c": 0.091}, "O": {"a": 0.137, "b": 0.128, "c": 0.126}}}, "measured": ["The measured heat capacity is 15.52 J/(K·mol of atoms), at 298 K (quoted on the web site chemister.ru).", "The measured standard entropy is 16.15 J/(K·mol of atoms), at 298.15 K (assessed by Robie and Hemingway, U.S. Geological Survey Bulletin 2131, 1995).", "A measured heat capacity is at constant pressure, and so tends to lie above one at constant volume. It also includes any share of the spins and of the conduction electrons.", "A measured entropy includes any share of the spins and of the conduction electrons, and what expansion adds, which a value at a fixed volume leaves out.", "Measured: heat capacity 186 J/(mol K) for CaSO4(H2O)2 (gypsum, 289 to 319 K, mean over range).", "Measured: heat capacity 44.46 cal/(mol K) for CaSO4(H2O)2 (selenite, 298 K).", "Measured: standard entropy 16.2 J/(K·mol of atoms) (monoclinic).", "Measured: standard entropy 46.4 cal/(mol K) for CaSO4(H2O)2 (gypsum, 298 K).", "Measured: standard entropy 46.36 cal/(mol K) for CaSO4(H2O)2 (298 K)."], "structure": {"cell": {"a": 6.224, "b": 15.019, "c": 5.647, "beta": 115.06}, "sites": [["Ca", "4e", 0, 0.1681, 0.25], ["H", "8f", 0.2366, 0.4133, 0.244], ["H", "8f", 0.2492, 0.0024, 0.5886], ["S", "4e", 0, 0.6731, 0.25], ["O", "8f", 0.0866, 0.2712, 0.5929], ["O", "8f", 0.2036, 0.3827, 0.9205], ["O", "8f", 0.2195, 0.0662, 0.5775]], "relaxed_in": "r²SCAN+rVV10", "starting_structure": "a measured one from the Crystallography Open Database"}, "ground_state": {"method": "r²SCAN+rVV10", "program": "dft", "energy_above_hull_meV_per_atom": 2, "magnetic_order": "none"}, "notes_on_the_results": {"notes": ["The zone's boundary is listed only where a wave doubles the cell. The softest mode there has 55% of its kinetic energy on O, 25% on Ca and 20% on S, and moves the atoms mostly along a.", "The displacements are rough, since they rest on long waves that slide layers, chains or molecules past one another.", "The remaining notes are on the crystal's structure and ground state.", "Learned potentials relaxed some other structures of this formula and put them higher, and DFT didn't calculate them, so one may still be lower."]}, "run_times": {"this_property": ["r²SCAN+rVV10 single point (24 atoms, 48 k-points): 14 s on 4 vCPUs (AMD EPYC).", "r²SCAN+rVV10 single point, 167 runs: from 5 s (24 atoms, 48 k-points) to 19 s (48 atoms, 24 k-points) on 16 vCPUs, summing to 32 min.", "r²SCAN DFPT permittivity and Born charges with their ground state (24 atoms, 40 k-points, further k-points of its own for the field's response): 13 s on 16 vCPUs (AMD EPYC).", "phonopy, phonon spectrum and thermal properties from given force constants (24 atoms): 15 s on 4 vCPUs (AMD EPYC).", "phonopy, phonon density of states from given force constants (24 atoms): 7 s on 4 vCPUs (AMD EPYC).", "phonopy, phonon dispersion from given force constants (24 atoms): 2 s on 4 vCPUs (AMD EPYC).", "Together these used 8.6 vCPU-hours."]}}